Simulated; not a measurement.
{"material": "bilayer GeI₂", "family": "bilayers of layered halides, oxides and other crystals", "design": {"layer": "GeI2"}, "joint": "bilayer GeI₂", "method": "Two layers in vacuum, at 0 K, with their atoms and lattice relaxed in r²SCAN+rVV10 (PAW, 500 eV, and 700 eV for the lattice). They are also pressed up to 1.2 Å closer and relaxed again, and the lower minimum is kept. Stiffnesses are those between the layers' centres of mass, with each plane of atoms free to move as a whole, and that for shear is the mean of two directions. The parted layers keep the joint's lattice. Where a crystal has two unlike gaps that alternate, only one is calculated. Band gaps are found on a k-mesh, where any spin–orbit shift is r²SCAN's, and any shift to HSE06 is interpolated from a mesh that may be coarser. Energies and forces have no spin–orbit coupling or dipole correction. No other stacking, magnetic order or charge-density wave is sought.", "check_against_measurements": {"summary": "The gap was compared with those of 43 bulk crystals (Crystallography Open Database), 36 of them with halogens outermost. On the 40 that gave a value it was 0.02 Å too wide on average, and 0.11 Å off in a change between two of them, against 1.0 Å for predicting none. Only three had gaps under 2 Å, which came out about 0.16 Å too narrow, and without them the error is 0.09 Å against 0.46. All but one had at most 8 atoms in a layer's cell, as only half of the list does. The comparison leaves out hydroxides, which are unchecked, and five layers with pnictogens outermost that had been compared earlier, one of which was 1.1 Å wider than its bulk crystal. The stiffnesses were compared with 13 crystals' each, nearly all from a bulk crystal's elastic constants or vibrations, which needn't be a bilayer's. A change in the shear stiffness was off by a factor of 2.3, against 2.7 for predicting none, and one in the normal stiffness by a factor of 2.6, which is no better than predicting none. Without that same pnictogen the factors are 1.5 and 1.9. The work of separation is unchecked.", "properties": {"gap between the layers": {"bar": "met", "least_change_taken_as_resolved": "0.35 Å"}}, "failed": {"normal stiffness": "an error in a change of 0.96 in the logarithm, against a bar of 0.25 and 0.88 for predicting no change"}}, "start": "The layers began as they lie in a measured crystal, of space group 164 (the Crystallography Open Database's entry 9009105; Wyckoff, Crystal Structures, 1963). Their gap began at 3.40 Å. Once relaxed, they were pressed 1.2 Å closer and relaxed again, which led to the same energy, within 0.002 J/m².", "spins": "The calculation has no spin polarisation.", "k_mesh": [15, 15], "values": {"normal_stiffness_GPa_per_nm": 34.9, "breathing_mode_per_cm": 23.6, "breathing_mode_share_of_rigid_motion": 1.0, "shear_stiffness_GPa_per_nm": 9.0, "shear_modes_per_cm": [12.0, 12.0], "gap_between_outermost_nuclei_angstrom": 3.418, "nearest_atoms": "I–I", "nearest_distance_angstrom": 4.2, "work_of_separation_J_per_m2": 0.207, "rigid_pull_angstrom_and_J_per_m2": [[-0.3625, 0.0345], [-0.1825, 0.0074], [-0.0025, 0.0], [0.1775, 0.005], [0.3575, 0.0172], [0.5375, 0.0329], [0.7175, 0.05], [0.8975, 0.067], [1.0775, 0.0829]], "one_layer_as_it_lies_in_the_joint": {"method": "HSE06 plus r²SCAN's spin–orbit shift", "band_gap_eV": 2.71}, "bilayer": {"method": "HSE06 plus r²SCAN's spin–orbit shift", "band_gap_eV": 2.61}}, "structure_before_relaxing": {"lattice_angstrom": [[4.13, 0.0, 0.0], [-2.065, 3.5767, 0.0], [0.0, 0.0, 25.92]], "symbols": ["Ge", "I", "I", "Ge", "I", "I"], "positions_angstrom": [[0.0, 0.0, 9.565], [2.065, 1.192, 7.868], [0.0, 2.384, 11.262], [0.0, 0.0, 16.355], [2.065, 1.192, 14.658], [0.0, 2.384, 18.052]], "layer": [0, 0, 0, 1, 1, 1]}, "structure": {"lattice_angstrom": [[4.2241, 0.0, 0.0], [-2.112, 3.6582, 0.0], [0.0, 0.0, 25.92]], "symbols": ["Ge", "I", "I", "Ge", "I", "I"], "positions_angstrom": [[0.0, 0.0, 9.503], [2.112, 1.219, 7.755], [0.0, 2.439, 11.252], [0.0, 0.0, 16.42], [2.112, 1.219, 14.67], [0.0, 2.439, 18.168]], "layer": [0, 0, 0, 1, 1, 1]}, "run_times": ["r²SCAN+rVV10 relaxation of the lattice in the DFT code, 2 runs (6 atoms): 56 to 100 s each on 4 vCPUs (AMD EPYC).", "r²SCAN+rVV10 relaxation, 3 runs (3 to 6 atoms): 9 to 12 s each on 4 vCPUs (AMD EPYC).", "r²SCAN+rVV10 single points, 6 runs (6 atoms): 49 to 297 s each on 4 vCPUs (AMD EPYC).", "r²SCAN+rVV10 band edges, 4 runs (3 to 6 atoms): 8 to 10 s each on 16 vCPUs (AMD EPYC, Intel Xeon).", "r²SCAN spin–orbit band edges, 2 runs (3 to 6 atoms): 24 to 76 s each on 16 vCPUs (AMD EPYC, Intel Xeon).", "HSE06 band edges, 2 runs (3 to 6 atoms): 26 to 41 s each on 16 vCPUs (AMD EPYC, Intel Xeon)."]}